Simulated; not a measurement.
{"formula": "KBaCoH6", "space_group": "F-43m", "property": "effective masses", "method": {"name": "r²SCAN without spin–orbit coupling or phonons, as the bare bands' conductivity masses, averaged over each edge's carriers at 300 K", "program": "The DFT code and BoltzTraP2 26.3.1"}, "notes": ["The distance to the next band is the least at one k-point, among the states within 0.1 eV of the edge.", "Spin–orbit coupling splits a degenerate valence top, and in our tests on nine cubic crystals made the holes' density-of-states mass 1.8 times lighter.", "The remaining notes are on the crystal's structure and ground state.", "The gap in r²SCAN is typically 20 to 30% too narrow, by our tests."], "caution": "Some of these results are doubtful; see the notes after them.", "structure": {"cell": {"a": 7.812}, "sites": [["K", "4a", 0, 0, 0], ["Ba", "4b", 0.5, 0.5, 0.5], ["Co", "4c", 0.25, 0.25, 0.25], ["H", "24g", 0.0515, 0.25, 0.25]], "relaxed_in": "r²SCAN", "starting_structure": "a calculated one, made by putting other elements into a structure from the Materials Project or the Crystallography Open Database and relaxing it with the learned potential PET-OMat"}, "values": {"electron_mass_mₑ": 1.1, "electron_density_of_states_mass_mₑ": 2.5, "effective_density_of_conduction_states_at_300_K_per_cm3": 9.8e+19, "conduction_bottom_at": "X", "distance_to_the_next_conduction_band_eV": 1.9, "hole_mass_mₑ": 50, "hole_density_of_states_mass_mₑ": 47, "effective_density_of_valence_states_at_300_K_per_cm3": 8.2e+21, "valence_top_at": "Γ", "distance_to_the_next_valence_band_eV": 0.0}, "ground_state": {"method": "r²SCAN", "program": "dft", "energy_above_hull_meV_per_atom": 0, "magnetic_order": "none"}, "notes_on_the_results": {"notes": ["Three bands meet at the valence top, to within 5 meV.", "The gap of these bands, 2.33 eV, is well under HSE06's with spin–orbit coupling, 4.24, but HSE06 can overstate the gaps of such compounds, so either may be the nearer."], "on_the_method": {"known_error": "We have no test on bands as narrow as its holes', whose masses depend strongly on the functional, and whose real carriers often hop as small polarons."}}, "run_times": {"this_property": ["r²SCAN single point with band energies, 3 runs (9 atoms, 4×4×4 k-mesh): from 6 s (bands at 22 k-points) to 13 s (bands at 117 k-points) on 4 vCPUs, summing to 30 s.", "r²SCAN single point with band energies, 2 runs (9 atoms, 4×4×4 k-mesh, bands at 320 k-points): 7 to 8 s each on 16 vCPUs (AMD EPYC).", "BoltzTraP2, band interpolation and Boltzmann transport (9 atoms, 4 bands, 191 irreducible k-points): 7 s on 4 vCPUs (AMD EPYC).", "Together these used 6.5 vCPU-minutes."]}}